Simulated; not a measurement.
{"series": "Ions by the loss of OAc from Rh(OAc)2X, in the gas", "what_changes": "the ligand X", "about": "These values are gathered from the members' own records, and the series may have further members that aren't given here. A pair of members is compared in the methods that have both. The methods disagree on it if two put it in opposite orders, each by more than any stated margin, and it's otherwise too close to tell if one is within that margin. Signs are counted likewise. A percentage is null where the mean size is within the margin. Agreement between methods doesn't show that they're right.", "quantities": [{"quantity": "the threshold at 0 K of dissociative attachment, with the electron on what is lost, in eV", "methods_and_checks": ["A threshold is the least energy that an electron has to bring for the parts at rest, with no barrier or resonance calculated, and a negative one means that the step gives out energy. Single points in PySCF, in a triple-zeta basis with diffuse functions (quadruple zeta for CCSD(T)), on ωB97X-D3(BJ) structures, with a shared spin–orbit shift and, unless the value is vertical, zero-point energy. A member may never have been made. Each ion has the lowest form that any start reached. Other isomers weren't searched for, and may lie lower. Thresholds of attachment aren't checked against measurements."], "members": [{"member": "e⁻ + RhH(OAc)2 → RhH(OAc) + OAc⁻ (X = H)", "ωB97M-V": 0.89, "PBE0-D3(BJ)": 0.95, "r²SCAN-D4": 1.21, "B2GP-PLYP-D3(BJ)": 0.98}, {"member": "e⁻ + Rh(NH2)(OAc)2 → Rh(NH2)(OAc) + OAc⁻ (X = NH2, amido)", "ωB97M-V": -0.09, "PBE0-D3(BJ)": 0.01, "r²SCAN-D4": 0.39, "B2GP-PLYP-D3(BJ)": 0.13}, {"member": "e⁻ + Rh(OAc)3 → Rh(OAc)2 + OAc⁻ (X = OAc, acetato)", "ωB97M-V": -0.22, "PBE0-D3(BJ)": -0.16, "r²SCAN-D4": 0.19, "B2GP-PLYP-D3(BJ)": -0.13}], "agreement": {"margin": 0.05, "all methods": {"on_each_member's_sign": {"agree": 1, "disagree": 2}, "on_each_pair's_order": {"agree": 3, "disagree": 0}}, "PBE0-D3(BJ) against ωB97M-V": {"on_each_member's_sign": {"agree": 2, "disagree": 0, "too_close_to_tell": 1}, "on_each_pair's_order": {"agree": 3, "disagree": 0}, "mean_difference": 0.0733, "mean_absolute_difference_as_percent_of_the_mean_size": 18.3, "mean_absolute_difference_in_changes_between_members_as_percent_of_their_mean_size": 3.6}, "r²SCAN-D4 against ωB97M-V": {"on_each_member's_sign": {"agree": 1, "disagree": 2}, "on_each_pair's_order": {"agree": 3, "disagree": 0}, "mean_difference": 0.403, "mean_absolute_difference_as_percent_of_the_mean_size": 100.8, "mean_absolute_difference_in_changes_between_members_as_percent_of_their_mean_size": 14.4}, "B2GP-PLYP-D3(BJ) against ωB97M-V": {"on_each_member's_sign": {"agree": 2, "disagree": 1}, "on_each_pair's_order": {"agree": 3, "disagree": 0}, "mean_difference": 0.133, "mean_absolute_difference_as_percent_of_the_mean_size": 33.3, "mean_absolute_difference_in_changes_between_members_as_percent_of_their_mean_size": 11.7}}}, {"quantity": "the threshold at 0 K of dissociative ionisation, in eV", "methods_and_checks": ["A threshold is the least energy that an electron has to bring for the parts at rest, with no barrier or resonance calculated, and a negative one means that the step gives out energy. Single points in PySCF, in a triple-zeta basis with diffuse functions (quadruple zeta for CCSD(T)), on ωB97X-D3(BJ) structures, with a shared spin–orbit shift and, unless the value is vertical, zero-point energy. A member may never have been made. Each ion has the lowest form that any start reached. Other isomers weren't searched for, and may lie lower. The check that follows covers only the members that are marked as within it. On 16 measured thresholds of dissociative ionisation (of halomethanes, three hydrides and three carbonyls), ωB97M-V is off by a mean of 0.25 eV (2.1%), which passes the limit of 3% that was set beforehand, as do its trends."], "members": [{"member": "e⁻ + RhH(OAc)2 → RhH(OAc)⁺ + OAc + 2 e⁻ (X = H)", "ωB97M-V": 12.03, "PBE0-D3(BJ)": 11.82, "r²SCAN-D4": 11.8, "B2GP-PLYP-D3(BJ)": 11.98}, {"member": "e⁻ + Rh(NH2)(OAc)2 → Rh(NH2)(OAc)⁺ + OAc + 2 e⁻ (X = NH2, amido)", "ωB97M-V": 11.16, "PBE0-D3(BJ)": 10.85, "r²SCAN-D4": 10.94, "B2GP-PLYP-D3(BJ)": 11.34}, {"member": "e⁻ + Rh(OAc)3 → Rh(OAc)2⁺ + OAc + 2 e⁻ (X = OAc, acetato)", "note": "The methods disagree on the spin of Rh(OAc)2⁺: the triplet is lower in PBE0-D3(BJ) and r²SCAN-D4, by up to 0.13 eV. The relaxed Rh(OAc)2⁺ is taken as the singlet in every method.", "ωB97M-V": 11.67, "PBE0-D3(BJ)": 11.38, "r²SCAN-D4": 11.35, "B2GP-PLYP-D3(BJ)": 11.55}], "agreement": {"margin": 0.05, "all methods": {"on_each_member's_sign": {"agree": 3, "disagree": 0}, "on_each_pair's_order": {"agree": 3, "disagree": 0}}, "PBE0-D3(BJ) against ωB97M-V": {"on_each_member's_sign": {"agree": 3, "disagree": 0}, "on_each_pair's_order": {"agree": 3, "disagree": 0}, "mean_difference": -0.27, "mean_absolute_difference_as_percent_of_the_mean_size": 2.3, "mean_absolute_difference_in_changes_between_members_as_percent_of_their_mean_size": 11.5}, "r²SCAN-D4 against ωB97M-V": {"on_each_member's_sign": {"agree": 3, "disagree": 0}, "on_each_pair's_order": {"agree": 3, "disagree": 0}, "mean_difference": -0.257, "mean_absolute_difference_as_percent_of_the_mean_size": 2.2, "mean_absolute_difference_in_changes_between_members_as_percent_of_their_mean_size": 11.5}, "B2GP-PLYP-D3(BJ) against ωB97M-V": {"on_each_member's_sign": {"agree": 3, "disagree": 0}, "on_each_pair's_order": {"agree": 3, "disagree": 0}, "mean_difference": 0.00333, "mean_absolute_difference_as_percent_of_the_mean_size": 1.0, "mean_absolute_difference_in_changes_between_members_as_percent_of_their_mean_size": 34.5}}}, {"quantity": "the threshold at 0 K of dissociative attachment, with the electron on what remains, in eV", "methods_and_checks": ["A threshold is the least energy that an electron has to bring for the parts at rest, with no barrier or resonance calculated, and a negative one means that the step gives out energy. Single points in PySCF, in a triple-zeta basis with diffuse functions (quadruple zeta for CCSD(T)), on ωB97X-D3(BJ) structures, with a shared spin–orbit shift and, unless the value is vertical, zero-point energy. A member may never have been made. Each ion has the lowest form that any start reached. Other isomers weren't searched for, and may lie lower. Thresholds of attachment aren't checked against measurements."], "members": [{"member": "e⁻ + RhH(OAc)2 → RhH(OAc)⁻ + OAc (X = H)", "ωB97M-V": 2.37, "PBE0-D3(BJ)": 2.21, "r²SCAN-D4": 2.35, "B2GP-PLYP-D3(BJ)": 2.35}, {"member": "e⁻ + Rh(NH2)(OAc)2 → Rh(NH2)(OAc)⁻ (rearranged) + OAc (X = NH2, amido)", "note": "Rh(NH2)(OAc)⁻ has 1 stretched or broken Rh–O bond (2.94 Å). So this value isn't comparable with an intact ion's.", "ωB97M-V": 1.5, "PBE0-D3(BJ)": 1.44, "r²SCAN-D4": 1.7, "B2GP-PLYP-D3(BJ)": 1.56}, {"member": "e⁻ + Rh(OAc)3 → Rh(OAc)2⁻ + OAc (X = OAc, acetato)", "ωB97M-V": 1.31, "PBE0-D3(BJ)": 1.35, "r²SCAN-D4": 1.57, "B2GP-PLYP-D3(BJ)": 1.29}], "agreement": {"margin": 0.05, "all methods": {"on_each_member's_sign": {"agree": 3, "disagree": 0}, "on_each_pair's_order": {"agree": 3, "disagree": 0}}, "PBE0-D3(BJ) against ωB97M-V": {"on_each_member's_sign": {"agree": 3, "disagree": 0}, "on_each_pair's_order": {"agree": 3, "disagree": 0}, "mean_difference": -0.06, "mean_absolute_difference_as_percent_of_the_mean_size": 5.0, "mean_absolute_difference_in_changes_between_members_as_percent_of_their_mean_size": 18.9}, "r²SCAN-D4 against ωB97M-V": {"on_each_member's_sign": {"agree": 3, "disagree": 0}, "on_each_pair's_order": {"agree": 3, "disagree": 0}, "mean_difference": 0.147, "mean_absolute_difference_as_percent_of_the_mean_size": 9.3, "mean_absolute_difference_in_changes_between_members_as_percent_of_their_mean_size": 26.4}, "B2GP-PLYP-D3(BJ) against ωB97M-V": {"on_each_member's_sign": {"agree": 3, "disagree": 0}, "on_each_pair's_order": {"agree": 3, "disagree": 0}, "mean_difference": 0.00667, "mean_absolute_difference_as_percent_of_the_mean_size": 1.9, "mean_absolute_difference_in_changes_between_members_as_percent_of_their_mean_size": 7.5}}}]}